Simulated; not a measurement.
{"series": "The residual resistivity of Al (fcc) with Co on sites of Al", "what_changes": "their number", "about": "These values are gathered from the members' own records, and the series may have further members that aren't given here. A pair of members is compared in the methods that have both. The methods disagree on it if two put it in opposite orders, each by more than any stated margin, and it's otherwise too close to tell if one is within that margin. Signs are counted likewise. A percentage is null where the mean size is within the margin. Agreement between methods doesn't show that they're right.", "quantities": [{"quantity": "the residual resistivity, in µΩ·cm", "methods_and_checks": ["The Kubo–Greenwood formula on plane-wave DFT in VASP, with our own extrapolation from an added scattering rate η to none, in three random supercells of about 200 sites, with their atoms at rest after relaxations by a learned potential and then PBEsol. The cells' scatter leaves a value unsure by several per cent or more, in all the methods alike, so close members' order is unsure. We didn't calculate whether a crystal would hold so much disorder. We compared about 680 of our results with about 3 defects for each 100 sites, in PBEsol, with the dilute limit by another method and program, which they needn't match exactly. In hosts with ample carriers, about 530 defects with no spin gave a median of 0.99 times that limit, with four fifths between 0.78 and 1.22 times, and all between 0.3 and 2.5. Another 70 weak scatterers, whose limit is under 5 µΩ·cm, gave 0.8 to 2.3 times, and 34 that were run with spin 0.2 to 1.9. In semimetals and other hosts with few carriers, 46 gave 0.1 to 3.3 times. That leaves out the cases that we call unresolved and ten whose guests lay in another place, and no larger amount was compared. The functionals share these errors, so their spread is no bound on them. This method narrowly passed its lab check on crystals. r²SCAN (or PBEsol, for three with moments) was off by a factor of 1.32 on average, where our limit for passing is 1.35, against the measured residual resistivities of 21 crystals with 2 to 26% of vacancies or solutes. It gave 0.6 to 1.3 times the measured value, but 3.5 times for one nitride whose perfect crystal is unstable. It put in the right order all ten pairs that differ only in amount, and whose measured values differ by over 20%. None had interstitials or exchanged atoms, and none was of NiAl, TiN, Ru, Mo, Rh or Ir."], "members": [{"member": "2.9 for each 100 of all its sites", "note": "Its moments began parallel, and its electrons' spins never flip. Unaligned moments or spin–orbit coupling could raise the value. r²SCAN tends to overestimate metals' moments.", "PBEsol": 9.3, "r²SCAN": 9.1, "LDA": 9.0}, {"member": "12.0 for each 100 of all its sites", "note": "Its moments began parallel, and its electrons' spins never flip. Unaligned moments or spin–orbit coupling could raise the value. r²SCAN tends to overestimate metals' moments.", "PBEsol": 42.0, "r²SCAN": 44.5, "LDA": 40.9}], "agreement": {"margin": 2.0, "all methods": {"on_each_member's_sign": {"agree": 2, "disagree": 0}, "on_each_pair's_order": {"agree": 1, "disagree": 0}}, "r²SCAN against PBEsol": {"on_each_member's_sign": {"agree": 2, "disagree": 0}, "on_each_pair's_order": {"agree": 1, "disagree": 0}, "mean_difference": 1.15, "mean_absolute_difference_as_percent_of_the_mean_size": 5.3, "mean_absolute_difference_in_changes_between_members_as_percent_of_their_mean_size": 8.3}, "LDA against PBEsol": {"on_each_member's_sign": {"agree": 2, "disagree": 0}, "on_each_pair's_order": {"agree": 1, "disagree": 0}, "mean_difference": -0.7, "mean_absolute_difference_as_percent_of_the_mean_size": 2.7, "mean_absolute_difference_in_changes_between_members_as_percent_of_their_mean_size": 2.4}}}]}